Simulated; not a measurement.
{"formula": "TaCrNi", "space_group": "Amm2", "property": "electric field gradients and quadrupole couplings", "method": {"name": "r²SCAN", "program": "our DFT code", "known_error": "In our tests on 74 crystals, none a known magnet or with a U, 83 quadrupole couplings lay typically 10% from the measured ones, but small ones can be far off, and in four salts with nearly degenerate d orbitals Fe's Mössbauer splittings were mostly 1.6 to 3 times too large."}, "notes": ["The gradients are for atoms at rest. Vzz is the tensor's principal value of largest size. A coupling is the size of eQVzz/h, for the isotope's tabulated quadrupole moment Q (Stone, IAEA, INDC(NDS)-0833, 2021). A site's number counts its element's sites in the structure's order.", "Spin–orbit coupling is left out, which can move the gradients at and beside Ta. In our tests it moved some heavy elements' by next to nothing, and Bi's in Bi₂Se₃ by over half.", "The remaining notes are on the crystal's structure and ground state.", "r²SCAN puts the magnetic metals Cr, Fe and Co too low in energy beside many of their compounds, so one that has been made can seem unstable, most of all where that element is among its competing phases.", "r²SCAN can give a metal moments that are too large, or that the real one lacks, and can choose the wrong order."], "caution": "Some of these results are doubtful; see the notes after them.", "values": {"sites": {"Ta1": {"Vzz_1e21_V_per_m2": -4.11, "asymmetry": 0.68, "isotope": "181Ta", "quadrupole_coupling_size_MHz": 315, "highest_NQR_line_MHz": 64.2}, "Ta2": {"Vzz_1e21_V_per_m2": -6.56, "asymmetry": 0.64, "isotope": "181Ta", "quadrupole_coupling_size_MHz": 503, "highest_NQR_line_MHz": 103}, "Cr1": {"Vzz_1e21_V_per_m2": -1.36, "asymmetry": 0.71, "Vzz_axis": "towards a neighbouring Ni", "isotope": "53Cr", "quadrupole_coupling_size_MHz": 4.95, "highest_NQR_line_MHz": 2.67}, "Cr2": {"Vzz_1e21_V_per_m2": 1.53, "asymmetry": 0.6, "isotope": "53Cr", "quadrupole_coupling_size_MHz": 5.56, "highest_NQR_line_MHz": 2.94}, "Ni1": {"Vzz_1e21_V_per_m2": 1.41, "asymmetry": 0.44, "isotope": "61Ni", "quadrupole_coupling_size_MHz": 5.51, "highest_NQR_line_MHz": 2.84}, "Ni2": {"Vzz_1e21_V_per_m2": -1.57, "asymmetry": 0.02, "isotope": "61Ni", "quadrupole_coupling_size_MHz": 6.17, "highest_NQR_line_MHz": 3.08}, "Ni3": {"Vzz_1e21_V_per_m2": 1.27, "asymmetry": 0.75, "isotope": "61Ni", "quadrupole_coupling_size_MHz": 4.96, "highest_NQR_line_MHz": 2.71}}}, "structure": {"cell": {"a": 7.929, "b": 4.808, "c": 8.445}, "sites": [["Ta", "4c", 0.1882, 0, 0], ["Ta", "4c", 0.3159, 0, 0.3305], ["Cr", "4c", 0.2559, 0, 0.6644], ["Cr", "4d", 0, 0.2438, 0.2515], ["Ni", "2a", 0, 0, 0.4982], ["Ni", "2b", 0.5, 0, 0.8343], ["Ni", "4e", 0.5, 0.2452, 0.0797]], "relaxed_in": "r²SCAN", "starting_structure": "a calculated one from the Materials Project"}, "ground_state": {"method": "r²SCAN", "program": "our DFT code", "energy_above_hull_meV_per_atom": 116, "magnetic_order": "ferrimagnetic", "kind_of_order_is_decided_in_this_method": false}, "notes_on_the_results": {"notes": ["By Löwdin's projections, Cr1's d orbitals hold 5.22 electrons, and dxy + dx²−y² − (dxz + dyz)/2 − dz² is −0.06, with z along the axis of Vzz; Cr2's d orbitals hold 5.18 electrons, and dxy + dx²−y² − (dxz + dyz)/2 − dz² is +0.05, with z along the axis of Vzz. These counts move charge from anions to cations, so they compare only between sites with like neighbours, and to about 0.03 electron. A positive imbalance makes Vzz more positive, but uneven p orbitals, which aren't counted, often outweigh it.", "The gradient at Ni1, Ni2 and Ni3 is less sure than the known error says. In our repeats of gradients over 0.3 × 10²¹ V/m² that passed our other checks, our DFT code's and VASP's sizes differed by over a quarter at 17 of 48 sites of Ni and 12 of 44 of Ir, against 4% of all others.", "At Ta1, Ta2, Ni1, Ni2 and Ni3, a coarser mesh of k-points may change the gradient by up to a quarter, or by 0.04 × 10²¹ V/m² where it is small.", "The gradients are those of the magnetic state, whose order, uneven filling of the orbitals or slight distortion can give a site a gradient or an asymmetry that the structure's symmetry forbids. Where it makes a site's atoms differ, the largest is given. Vzz runs from +0.50 to +1.53 at Cr2 and from +1.22 to +1.27 at Ni3. An NQR line leaves out the hyperfine field of that order, which would split it.", "The remaining notes are on the crystal's structure and ground state.", "The magnetic order is undecided, since the lowest states are too close to rank with confidence.", "In its magnetic order, a distortion shifts atoms by up to 0.06 Å, which is averaged out in the structure that is given."]}, "run_times": {"this_property": ["Our DFT code, r²SCAN single point with electric field gradients, 2 runs (12 atoms, spin-polarised): 3.8 min (600 k-points) and 5.9 min (1,200 k-points) on 16 vCPUs (AMD EPYC).", "Our DFT code, r²SCAN single point (12 atoms, 768 k-points, spin-polarised): 4.8 min on 16 vCPUs (AMD EPYC).", "Together these used 3.9 vCPU-hours."]}}